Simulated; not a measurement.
{"material": "amorphous La₀.₆Ba₀.₄O₁.₃ on 4H-SiC", "family": "amorphous insulators on GaN and silicon carbide", "design": {"channel": "4H-SiC", "host": "La", "guest": "Ba", "share": 0.4, "nitrogen": 0}, "what": "one cell of amorphous La₀.₆Ba₀.₄O₁.₃", "formula": "Ba16La24O52", "method": "Quenched from the melt with the learned potential PET-MAD, which also gave the vibrations, and relaxed with its cell in r²SCAN (our DFT code). The gap with vibrations is from one snapshot, so its difference from the gap at rest is noisy. A gap is at Γ. It passes over one filled level for every 20 anions, and up to as many empty ones that are spread over fewer than ten atoms. The optical permittivity is from r²SCAN in VASP.", "check_against_measurements": {"summary": "Barriers for holes were compared with 18 photoemission values from three groups, mostly of simple oxides on GaN. A change of insulator within one group's values was 0.63 eV off, against 1.03 eV for predicting no change, but among the metal oxides alone it was hardly better than predicting no change. Barriers for electrons failed the same check (1.6 eV off, no better than no change), and oxynitrides, the interface's own dipole and the other properties are unchecked.", "properties": {"barrier for holes": {"bar": "missed, with an error in a change of 0.63 eV, where 0.5 was allowed and predicting no change gives 1.03", "least_change_taken_as_resolved": "0.65 eV"}}, "failed": {"barrier for electrons": "an error in a change of 1.63 eV, against a bar of 0.50 and 1.60 for predicting no change"}}, "caveats": ["The hybrid's gaps of these glasses can miss those of real films by about 2 eV either way. Silica's is 9.9 eV against a measured 8.9 (Afanas'ev and Stesmans, 2000), and MgO's barriers on GaN are 2.3 eV for holes and 0.1 for electrons, against a measured 1.2 and 2.8 (Supardan and colleagues, 2019)."], "caution": "Some of these results are doubtful; see the notes after them.", "quench_ps": 13.8, "partly_crystallised": true, "density_g_cm3": 5.509, "optical_permittivity_zz": 3.778, "gap_ev": {"r2scan": 3.046, "hse06": 3.967, "dielectric_dependent_pbe0": 4.821, "dielectric_dependent_pbe0_with_vibrations": 4.418}, "cations": {"Ba": {"anions_around": 5.312, "median_bond_angstrom": 2.705}, "La": {"anions_around": 5.708, "median_bond_angstrom": 2.416}}, "largest_force_left_ev_angstrom": 0.02, "structure_from_learned_potential": {"lattice_angstrom": [[12.514, 0.0, 0.0], [0.0, 12.514, 0.0], [0.0, 0.0, 12.514]], "sites_fractional": [["La", 0.649, 0.0752, 0.1535], ["La", 0.461, 0.3286, 0.5912], ["O", 0.5682, 0.4552, 0.693], ["O", 0.9205, 0.209, 0.991], ["Ba", 0.5431, 0.5932, 0.0499], ["O", 0.4941, 0.9032, 0.7573], ["La", 0.5048, 0.3238, 0.1136], ["O", 0.7387, 0.9414, 0.7985], ["Ba", 0.6413, 0.331, 0.8373], ["La", 0.3512, 0.2925, 0.8702], ["O", 0.9483, 0.925, 0.2558], ["O", 0.2596, 0.6679, 0.744], ["Ba", 0.8544, 0.2653, 0.6141], ["La", 0.4654, 0.843, 0.2277], ["O", 0.0858, 0.4516, 0.752], ["O", 0.7011, 0.9459, 0.2932], ["O", 0.3717, 0.2233, 0.0397], ["Ba", 0.2251, 0.5397, 0.8992], ["O", 0.3066, 0.2017, 0.5381], ["O", 0.5598, 0.9164, 0.0894], ["La", 0.2473, 0.552, 0.5657], ["O", 0.8282, 0.4519, 0.7218], ["O", 0.6148, 0.6771, 0.5503], ["O", 0.8616, 0.638, 0.487], ["O", 0.7549, 0.1777, 0.7619], ["O", 0.9216, 0.4716, 0.9909], ["O", 0.4765, 0.9008, 0.4136], ["O", 0.0906, 0.4231, 0.5257], ["La", 0.6402, 0.8298, 0.4412], ["O", 0.5345, 0.193, 0.2513], ["Ba", 0.9991, 0.3384, 0.3655], ["La", 0.12, 0.7776, 0.7161], ["La", 0.7877, 0.3543, 0.0923], ["La", 0.1723, 0.292, 0.6403], ["Ba", 0.1953, 0.2533, 0.1251], ["Ba", 0.8004, 0.593, 0.8749], ["O", 0.9606, 0.6834, 0.7503], ["O", 0.9921, 0.9563, 0.7648], ["O", 0.9667, 0.1492, 0.4805], ["La", 0.5991, 0.8868, 0.9031], ["O", 0.6449, 0.7, 0.2969], ["La", 0.696, 0.5141, 0.5848], ["La", 0.6617, 0.2922, 0.3674], ["O", 0.6422, 0.2303, 0.0421], ["O", 0.4171, 0.4458, 0.9785], ["O", 0.8012, 0.0, 0.0417], ["O", 0.6212, 0.7103, 0.901], ["O", 0.5701, 0.1951, 0.4995], ["O", 0.1039, 0.6816, 0.5581], ["La", 0.2462, 0.579, 0.2428], ["Ba", 0.3612, 0.045, 0.6783], ["O", 0.415, 0.6623, 0.225], ["O", 0.4827, 0.2227, 0.7467], ["O", 0.8829, 0.4386, 0.228], ["O", 0.1054, 0.0639, 0.0936], ["O", 0.3253, 0.5029, 0.3973], ["O", 0.3112, 0.9242, 0.2538], ["La", 0.9326, 0.0858, 0.1386], ["O", 0.7419, 0.9574, 0.5289], ["Ba", 0.4139, 0.1015, 0.3828], ["La", 0.996, 0.347, 0.8702], ["O", 0.3798, 0.675, 0.5252], ["Ba", 0.1453, 0.8656, 0.1637], ["Ba", 0.2776, 0.8328, 0.4527], ["La", 0.8533, 0.0205, 0.3944], ["O", 0.6843, 0.4645, 0.993], ["La", 0.9918, 0.7468, 0.4039], ["O", 0.201, 0.9263, 0.6251], ["O", 0.7998, 0.1719, 0.2533], ["O", 0.8015, 0.3986, 0.4563], ["La", 0.4873, 0.5915, 0.3975], ["O", 0.3089, 0.4054, 0.6831], ["Ba", 0.6248, 0.0631, 0.6593], ["O", 0.6454, 0.4177, 0.2256], ["La", 0.0065, 0.5489, 0.1335], ["O", 0.1263, 0.4311, 0.2158], ["O", 0.0123, 0.199, 0.7349], ["O", 0.1616, 0.6396, 0.0758], ["O", 0.1547, 0.7213, 0.3201], ["La", 0.0531, 0.0377, 0.6081], ["Ba", 0.4732, 0.6962, 0.7093], ["La", 0.7762, 0.554, 0.3258], ["Ba", 0.7842, 0.8185, 0.1652], ["O", 0.9698, 0.9035, 0.5116], ["Ba", 0.838, 0.8289, 0.6646], ["O", 0.5723, 0.4377, 0.4605], ["O", 0.9038, 0.6684, 0.2449], ["O", 0.2474, 0.1672, 0.7746], ["La", 0.9759, 0.5409, 0.6281], ["Ba", 0.1201, 0.0873, 0.8914], ["O", 0.165, 0.3209, 0.9414], ["La", 0.8515, 0.0667, 0.8619]]}, "structure_after_r2scan": {"lattice_angstrom": [[12.851, 0.558, 0.371], [0.558, 12.039, -0.478], [0.371, -0.478, 12.453]], "sites_fractional": [["La", 0.6677, 0.0792, 0.1542], ["La", 0.4506, 0.3487, 0.6268], ["O", 0.543, 0.4882, 0.7192], ["O", 0.9235, 0.1989, 0.0047], ["Ba", 0.5783, 0.6141, 0.0779], ["O", 0.4876, 0.8921, 0.7611], ["La", 0.4982, 0.3333, 0.1544], ["O", 0.7359, 0.9521, 0.8021], ["Ba", 0.613, 0.3553, 0.8695], ["La", 0.3364, 0.3069, 0.9086], ["O", 0.965, 0.9133, 0.2576], ["O", 0.2336, 0.7516, 0.783], ["Ba", 0.8647, 0.302, 0.6638], ["La", 0.4444, 0.887, 0.2024], ["O", 0.031, 0.4165, 0.7588], ["O", 0.7081, 0.9422, 0.2887], ["O", 0.3772, 0.2279, 0.07], ["Ba", 0.1529, 0.5726, 0.8556], ["O", 0.3222, 0.2229, 0.5612], ["O", 0.5581, 0.9509, 0.0783], ["La", 0.2102, 0.5162, 0.4039], ["O", 0.807, 0.5235, 0.7071], ["O", 0.588, 0.6797, 0.5174], ["O", 0.8601, 0.6543, 0.4781], ["O", 0.7531, 0.1993, 0.7781], ["O", 0.944, 0.444, 0.0069], ["O", 0.4574, 0.9018, 0.3975], ["O", 0.0963, 0.4007, 0.5177], ["La", 0.6278, 0.8359, 0.422], ["O", 0.5495, 0.1975, 0.2736], ["Ba", 0.9771, 0.3071, 0.3739], ["La", 0.1164, 0.7781, 0.662], ["La", 0.7978, 0.3498, 0.0943], ["La", 0.1723, 0.3059, 0.6571], ["Ba", 0.2221, 0.184, 0.16], ["Ba", 0.8459, 0.5865, 0.8921], ["O", 0.9977, 0.671, 0.7404], ["O", 0.9924, 0.936, 0.7502], ["O", 0.9322, 0.1499, 0.502], ["La", 0.6044, 0.8838, 0.8981], ["O", 0.6378, 0.6937, 0.2731], ["La", 0.6697, 0.5331, 0.5992], ["La", 0.664, 0.2938, 0.3901], ["O", 0.6517, 0.2407, 0.058], ["O", 0.4352, 0.4563, 0.0184], ["O", 0.8256, 0.9894, 0.0434], ["O", 0.686, 0.7318, 0.9614], ["O", 0.5709, 0.2037, 0.5217], ["O", 0.0905, 0.6503, 0.5149], ["La", 0.2944, 0.5589, 0.127], ["Ba", 0.3634, 0.0543, 0.6917], ["O", 0.3737, 0.7264, 0.1505], ["O", 0.4714, 0.2309, 0.768], ["O", 0.8923, 0.4207, 0.237], ["O", 0.1176, 0.0248, 0.0591], ["O", 0.3762, 0.4781, 0.2734], ["O", 0.2943, 0.9894, 0.2473], ["La", 0.9479, 0.066, 0.1362], ["O", 0.7349, 0.9411, 0.5269], ["Ba", 0.4237, 0.121, 0.402], ["La", 0.0452, 0.299, 0.9071], ["O", 0.3423, 0.6438, 0.4842], ["Ba", 0.1605, 0.8357, 0.1501], ["Ba", 0.2737, 0.8316, 0.4226], ["La", 0.8462, 0.0128, 0.3996], ["O", 0.7145, 0.4735, 0.9946], ["La", 0.9936, 0.7401, 0.3772], ["O", 0.2109, 0.9447, 0.6053], ["O", 0.815, 0.1617, 0.2675], ["O", 0.7917, 0.4082, 0.473], ["La", 0.4957, 0.5762, 0.3771], ["O", 0.2834, 0.4117, 0.741], ["Ba", 0.6315, 0.0816, 0.6757], ["O", 0.6392, 0.434, 0.2571], ["La", 0.0368, 0.5082, 0.1485], ["O", 0.1354, 0.4028, 0.2661], ["O", 0.9982, 0.1718, 0.7562], ["O", 0.1441, 0.6419, 0.0552], ["O", 0.1626, 0.6632, 0.2944], ["La", 0.0415, 0.0433, 0.6059], ["Ba", 0.4194, 0.7013, 0.6862], ["La", 0.7813, 0.5582, 0.3313], ["Ba", 0.7932, 0.8014, 0.1406], ["O", 0.9767, 0.8945, 0.509], ["Ba", 0.839, 0.8201, 0.6539], ["O", 0.5479, 0.4394, 0.4837], ["O", 0.9051, 0.6547, 0.2363], ["O", 0.2258, 0.1769, 0.8241], ["La", 0.9691, 0.5406, 0.6052], ["Ba", 0.1585, 0.9838, 0.8646], ["O", 0.1782, 0.3862, 0.0022], ["La", 0.858, 0.0715, 0.8622]]}, "notes_on_the_results": {"known_limit": "Against 12 measured cases on GaN and SiC, ten of this method's conduction edges were within about 0.8 eV, as often high as low. MgO's was about 3 eV too low, and that of an oxide of Al and Ti 1.5 eV too high. So a change in the barrier for electrons between insulators was no better than predicting none. "}, "run_times": ["r²SCAN and HSE06 on the channel's crystal in our DFT code (8 atoms): 8 s on 16 vCPUs (Intel Xeon).", "melt, quench and vibrations of the glass with PET-MAD, 6 runs (92 atoms): 1,150 to 1,596 s each on 4 vCPUs (AMD EPYC).", "r²SCAN relaxation of the glass in our DFT code, 6 runs (92 atoms): 134 to 683 s each on 16 vCPUs (AMD EPYC, Intel Xeon).", "levels of the glass in our DFT code, once with HSE06 and twice with dielectric-dependent PBE0, 6 runs (92 atoms): 277 to 799 s each on 16 vCPUs (AMD EPYC, Intel Xeon).", "melt and quench of the insulator on the channel with PET-MAD, 10 runs (265 atoms): 785 to 1,496 s each on 16 vCPUs (AMD EPYC, Intel Xeon).", "r²SCAN relaxation of the stack in our DFT code, 10 runs (361 atoms): 229 to 478 s each on 16 vCPUs (AMD EPYC, Intel Xeon)."]}